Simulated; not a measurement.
{"formula": "Ca5Al2Bi", "space_group": "I4/mcm", "property": "electric field gradients and quadrupole couplings", "method": {"name": "r²SCAN", "program": "dft", "known_error": "In our tests on 74 crystals, none a known magnet or with a U, 83 quadrupole couplings lay typically 10% from the measured ones, but small ones can be far off, and in four salts with nearly degenerate d orbitals Fe's Mössbauer splittings were mostly 1.6 to 3 times too large."}, "notes": ["The gradients are for atoms at rest. Vzz is the tensor's principal value of largest size. A coupling is the size of eQVzz/h, for the isotope's tabulated quadrupole moment Q (Stone, IAEA, INDC(NDS)-0833, 2021, and for Bi arXiv:2503.19488). A site's number counts its element's sites in the structure's order. The gradients are calculated with harder PAW data than usual, which can change the gradients at elements other than Bi by about a tenth.", "Spin–orbit coupling is left out, which can move the gradients at and beside Bi. In our tests it moved some heavy elements' by next to nothing, and Bi's in Bi₂Se₃ by over half.", "The gradients are those of the magnetic state, whose order, uneven filling of the orbitals or slight distortion can give a site a gradient or an asymmetry that the structure's symmetry forbids. Where it makes a site's atoms differ, the largest is given. An NQR line leaves out the hyperfine field of that order, which would split it."], "caution": "Some of these results are doubtful; see the notes after them.", "values": {"sites": {"Ca1": {"Vzz_1e21_V_per_m2": 3.63, "asymmetry": 0.0, "isotope": "43Ca", "quadrupole_coupling_size_MHz": 3.58, "highest_NQR_line_MHz": 0.767}, "Ca2": {"Vzz_1e21_V_per_m2": -1.18, "asymmetry": 0.42, "isotope": "43Ca", "quadrupole_coupling_size_MHz": 1.17, "highest_NQR_line_MHz": 0.245}, "Al": {"Vzz_1e21_V_per_m2": 1.64, "asymmetry": 0.64, "isotope": "27Al", "quadrupole_coupling_size_MHz": 5.83, "highest_NQR_line_MHz": 1.64}, "Bi": {"Vzz_1e21_V_per_m2": -2.46, "asymmetry": 0.0, "Vzz_axis": "along c (towards a neighbouring Ca)", "isotope": "209Bi", "quadrupole_coupling_size_MHz": 25.1, "highest_NQR_line_MHz": 4.19}}}, "structure": {"cell": {"a": 8.242, "c": 14.775}, "sites": [["Ca", "4c", 0, 0, 0], ["Ca", "16l", 0.174, 0.674, 0.1397], ["Al", "8h", 0.387, 0.887, 0], ["Bi", "4a", 0, 0, 0.25]], "relaxed_in": "r²SCAN", "starting_structure": "a calculated one from the Alexandria database"}, "ground_state": {"method": "r²SCAN", "program": "dft", "energy_above_hull_meV_per_atom": 26, "magnetic_order": "ferromagnetic", "kind_of_order_is_decided_in_this_method": false}, "notes_on_the_results": {"notes": ["By Löwdin's projections, Bi's p orbital along the axis of Vzz holds 1.39 electrons, and the two across it 1.40 each on average. These counts move charge from anions to cations, so they compare only between sites with like neighbours, and to about 0.03 electron. In our tests an imbalance of under 0.2 electron followed the gradient poorly.", "At Ca1, Ca2 and Al, a coarser mesh of k-points may change the gradient by up to a quarter, or by 0.04 × 10²¹ V/m² where it is small.", "The remaining notes are on the crystal's structure and ground state.", "The magnetic order is undecided, since the lowest states are too close to rank with confidence. DFT often gives a metal weak moments that the real one lacks, so this one's may not be real."]}, "run_times": {"this_property": ["r²SCAN single point with electric field gradients, 2 runs (16 atoms, spin-polarised, 800 eV cutoff): 2.7 min (200 k-points) and 3.4 min (432 k-points) on 16 vCPUs (AMD EPYC).", "r²SCAN single point (16 atoms, 200 k-points, spin-polarised): 54 s on 16 vCPUs (AMD EPYC).", "Together these used 1.9 vCPU-hours."]}}